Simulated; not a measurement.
{"series": "The ions of Rh(acac)ₙ, in the gas", "what_changes": "the number of acac ligands, n", "about": "These values are gathered from the members' own records, and the series may have further members that aren't given here. A pair of members is compared in the methods that have both. The methods disagree on it if two put it in opposite orders, each by more than any stated margin, and it's otherwise too close to tell if one is within that margin. Signs are counted likewise. A percentage is null where the mean size is within the margin. Agreement between methods doesn't show that they're right.", "quantities": [{"quantity": "the vertical ionisation energy, in eV", "methods_and_checks": ["Single points in PySCF, in a triple-zeta basis with diffuse functions (quadruple zeta for CCSD(T)), on ωB97X-D3(BJ) structures, with a shared spin–orbit shift and, unless the value is vertical, zero-point energy. A member may never have been made. The check that follows covers only the members that are marked as within it. On 24 measured vertical ionisation energies of transition metals' compounds (d⁰ and d¹⁰ halides and oxides, metallocenes and two carbonyls), ωB97M-V is off by a mean of 0.22 eV (2.3%), which passes the limit of 5% that was set beforehand, as do its trends."], "members": [{"member": "Rh(acac)", "note": "The methods disagree on the spin of Rh(acac): the triplet is lower in B2GP-PLYP-D3(BJ), by up to 0.03 eV. The relaxed Rh(acac) is taken as the singlet in every method. In ωB97M-V, Rh(acac) is a mixture of spins (⟨S²⟩ is 0.41, against 0.00 for a pure singlet), and no energy is corrected for that.", "ωB97M-V": 7.12, "PBE0-D3(BJ)": 6.96, "r²SCAN-D4": 6.82, "B2GP-PLYP-D3(BJ)": 7.02, "CCSD(T)": 7.06}, {"member": "Rh(acac)2", "ωB97M-V": 7.8, "PBE0-D3(BJ)": 7.38, "r²SCAN-D4": 7.08, "B2GP-PLYP-D3(BJ)": 7.67}, {"member": "Rh(acac)3", "ωB97M-V": 7.8, "PBE0-D3(BJ)": 7.32, "r²SCAN-D4": 6.94, "B2GP-PLYP-D3(BJ)": 7.91}], "agreement": {"margin": 0.05, "all methods": {"on_each_member's_sign": {"agree": 3, "disagree": 0}, "on_each_pair's_order": {"agree": 2, "disagree": 1}}, "PBE0-D3(BJ) against ωB97M-V": {"on_each_member's_sign": {"agree": 3, "disagree": 0}, "on_each_pair's_order": {"agree": 2, "disagree": 0, "too_close_to_tell": 1}, "mean_difference": -0.353, "mean_absolute_difference_as_percent_of_the_mean_size": 4.7, "mean_absolute_difference_in_changes_between_members_as_percent_of_their_mean_size": 47.1}, "r²SCAN-D4 against ωB97M-V": {"on_each_member's_sign": {"agree": 3, "disagree": 0}, "on_each_pair's_order": {"agree": 2, "disagree": 0, "too_close_to_tell": 1}, "mean_difference": -0.627, "mean_absolute_difference_as_percent_of_the_mean_size": 8.3, "mean_absolute_difference_in_changes_between_members_as_percent_of_their_mean_size": 82.4}, "B2GP-PLYP-D3(BJ) against ωB97M-V": {"on_each_member's_sign": {"agree": 3, "disagree": 0}, "on_each_pair's_order": {"agree": 2, "disagree": 0, "too_close_to_tell": 1}, "mean_difference": -0.04, "mean_absolute_difference_as_percent_of_the_mean_size": 1.5, "mean_absolute_difference_in_changes_between_members_as_percent_of_their_mean_size": 35.3}}}, {"quantity": "the adiabatic ionisation energy, in eV", "methods_and_checks": ["Single points in PySCF, in a triple-zeta basis with diffuse functions (quadruple zeta for CCSD(T)), on ωB97X-D3(BJ) structures, with a shared spin–orbit shift and, unless the value is vertical, zero-point energy. A member may never have been made. Each ion has the lowest form that any start reached. Other isomers weren't searched for, and may lie lower. The check that follows covers only the members that are marked as within it. On 23 measured adiabatic ionisation energies of transition metals' compounds (small oxides, carbonyls, Cp compounds and three monofluorides), ωB97M-V is off by a mean of 0.22 eV (2.9%), which passes the limit of 5% that was set beforehand, as do its trends."], "members": [{"member": "Rh(acac)", "note": "The methods disagree on the spin of Rh(acac): the triplet is lower in B2GP-PLYP-D3(BJ), by up to 0.03 eV. The relaxed Rh(acac) is taken as the singlet in every method. In ωB97M-V, Rh(acac) is a mixture of spins (⟨S²⟩ is 0.41, against 0.00 for a pure singlet), and no energy is corrected for that.", "ωB97M-V": 6.99, "PBE0-D3(BJ)": 6.83, "r²SCAN-D4": 6.71, "B2GP-PLYP-D3(BJ)": 6.88, "CCSD(T)": 6.93}, {"member": "Rh(acac)2", "note": "The methods disagree on the spin of Rh(acac)2⁺: the triplet is lower in PBE0-D3(BJ) and r²SCAN-D4, by up to 0.16 eV. The relaxed Rh(acac)2⁺ is taken as the singlet in every method.", "ωB97M-V": 7.52, "PBE0-D3(BJ)": 7.34, "r²SCAN-D4": 7.1, "B2GP-PLYP-D3(BJ)": 7.35}, {"member": "Rh(acac)3", "ωB97M-V": 7.52, "PBE0-D3(BJ)": 7.27, "r²SCAN-D4": 6.97, "B2GP-PLYP-D3(BJ)": 7.57}], "agreement": {"margin": 0.05, "all methods": {"on_each_member's_sign": {"agree": 3, "disagree": 0}, "on_each_pair's_order": {"agree": 2, "disagree": 1}}, "PBE0-D3(BJ) against ωB97M-V": {"on_each_member's_sign": {"agree": 3, "disagree": 0}, "on_each_pair's_order": {"agree": 2, "disagree": 0, "too_close_to_tell": 1}, "mean_difference": -0.197, "mean_absolute_difference_as_percent_of_the_mean_size": 2.7, "mean_absolute_difference_in_changes_between_members_as_percent_of_their_mean_size": 17.0}, "r²SCAN-D4 against ωB97M-V": {"on_each_member's_sign": {"agree": 3, "disagree": 0}, "on_each_pair's_order": {"agree": 2, "disagree": 0, "too_close_to_tell": 1}, "mean_difference": -0.417, "mean_absolute_difference_as_percent_of_the_mean_size": 5.7, "mean_absolute_difference_in_changes_between_members_as_percent_of_their_mean_size": 50.9}, "B2GP-PLYP-D3(BJ) against ωB97M-V": {"on_each_member's_sign": {"agree": 3, "disagree": 0}, "on_each_pair's_order": {"agree": 2, "disagree": 0, "too_close_to_tell": 1}, "mean_difference": -0.0767, "mean_absolute_difference_as_percent_of_the_mean_size": 1.5, "mean_absolute_difference_in_changes_between_members_as_percent_of_their_mean_size": 41.5}}}, {"quantity": "the adiabatic electron affinity, in eV", "methods_and_checks": ["Single points in PySCF, in a triple-zeta basis with diffuse functions (quadruple zeta for CCSD(T)), on ωB97X-D3(BJ) structures, with a shared spin–orbit shift and, unless the value is vertical, zero-point energy. A member may never have been made. Each ion has the lowest form that any start reached. Other isomers weren't searched for, and may lie lower. The check that follows covers only the members that are marked as within it. On 36 measured adiabatic electron affinities of transition metals' compounds (mostly oxides and carbonyls, with only two halides), ωB97M-V is off by a mean of 0.20 eV (9.8%), which passes the limit of 12% that was set beforehand, as do its trends."], "members": [{"member": "Rh(acac)", "note": "The methods disagree on the spin of Rh(acac): the triplet is lower in B2GP-PLYP-D3(BJ), by up to 0.03 eV. The relaxed Rh(acac) is taken as the singlet in every method. The methods disagree on the spin of Rh(acac)⁻: the quartet is lower in B2GP-PLYP-D3(BJ), by up to 0.12 eV. The relaxed Rh(acac)⁻ is taken as the doublet in every method. Its own record has more doubts.", "ωB97M-V": 0.54, "PBE0-D3(BJ)": 0.63, "r²SCAN-D4": 0.76}, {"member": "Rh(acac)2", "ωB97M-V": 1.44, "PBE0-D3(BJ)": 1.41, "r²SCAN-D4": 1.54, "B2GP-PLYP-D3(BJ)": 1.67}, {"member": "Rh(acac)3", "ωB97M-V": 0.76, "PBE0-D3(BJ)": 0.59, "r²SCAN-D4": 0.43, "B2GP-PLYP-D3(BJ)": 0.56}]}, {"quantity": "the peak of the total cross section for ionisation by electrons, in Å²", "methods_and_checks": ["The binary-encounter-Bethe (BEB) model, on PySCF's Hartree–Fock orbitals with its threshold moved to DFT's ionisation energy, or on G₀W₀'s levels from ωB97X-D3(BJ). Both have core potentials beyond Ne. On 1 measured peak cross section of a transition metal's compound, BEB on Hartree–Fock's levels is off by 0.30 Å² (2.0%), but that is too few to judge."], "members": [{"member": "Rh(acac)", "note": "The methods disagree on the spin of Rh(acac): the triplet is lower in B2GP-PLYP-D3(BJ), by up to 0.03 eV. The relaxed Rh(acac) is taken as the singlet in every method. In ωB97M-V, Rh(acac) is a mixture of spins (⟨S²⟩ is 0.41, against 0.00 for a pure singlet), and no energy is corrected for that.", "BEB on Hartree–Fock's levels": 20.6, "BEB on G₀W₀'s levels": 24.6}, {"member": "Rh(acac)2", "BEB on Hartree–Fock's levels": 32.5, "BEB on G₀W₀'s levels": 39.3}, {"member": "Rh(acac)3", "BEB on Hartree–Fock's levels": 46.4, "BEB on G₀W₀'s levels": 56.3}], "agreement": {"BEB on G₀W₀'s levels against BEB on Hartree–Fock's levels": {"on_each_member's_sign": {"agree": 3, "disagree": 0}, "on_each_pair's_order": {"agree": 3, "disagree": 0}, "mean_difference": 6.9, "mean_absolute_difference_as_percent_of_the_mean_size": 20.8, "mean_absolute_difference_in_changes_between_members_as_percent_of_their_mean_size": 22.9}}}, {"quantity": "the mean static electronic polarisability, in Å³", "methods_and_checks": ["ωB97M-V without its VV10 term, in PySCF, with all electrons in x2c-TZVPPall and diffuse functions. The polarisability is the electronic part alone, from the dipole in small static fields. The check that follows covers only the members that are marked as within it. On 16 measured polarisabilities (of hydrides, halides, three metallocenes and OsO4), ωB97M-V is off by a mean of 0.31 Å³ (3.6%), which passes the limit of 6% that was set beforehand, as do its trends."], "members": [{"member": "Rh(acac)", "note": "The methods disagree on the spin of Rh(acac): the triplet is lower in B2GP-PLYP-D3(BJ), by up to 0.03 eV. The relaxed Rh(acac) is taken as the singlet in every method. In ωB97M-V, Rh(acac) is a mixture of spins (⟨S²⟩ is 0.41, against 0.00 for a pure singlet), and no energy is corrected for that.", "ωB97M-V": 15.6}, {"member": "Rh(acac)2", "ωB97M-V": 26.9}, {"member": "Rh(acac)3", "ωB97M-V": 37.6}]}]}